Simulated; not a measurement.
{"formula": "Ag2TeSe2S", "space_group": "Cmc2_1", "property": "electric field gradients and quadrupole couplings", "method": {"name": "r²SCAN+rVV10", "program": "dft", "known_error": "In our tests on 74 crystals, 83 quadrupole couplings of various elements lay typically 10% from the measured ones, and within 25% four times in five, though small ones can be far off."}, "notes": ["The gradients are for atoms at rest. Vzz is the tensor's principal value of largest size. A coupling is the size of eQVzz/h, for the isotope's tabulated quadrupole moment Q (Stone, IAEA, INDC(NDS)-0833, 2021).", "Spin–orbit coupling is left out, which can move the gradients at and beside Te. In our tests it moved some heavy elements' by next to nothing, and Bi's in Bi₂Se₃ by over half.", "The remaining notes are on the crystal's structure and ground state.", "r²SCAN+rVV10 puts Cu's and Ag's filled d levels too high, so such a compound's gap is typically 0.6 to 1.1 eV too narrow, and can close."], "caution": "The crystal's structure or ground state is in some doubt; see the notes after the results.", "values": {"sites": {"Ag": {"Vzz_1e21_V_per_m2": 7.5, "asymmetry": 0.66}, "Te": {"Vzz_1e21_V_per_m2": -37.8, "asymmetry": 0.11}, "Se": {"Vzz_1e21_V_per_m2": 38.6, "asymmetry": 0.07}, "S": {"Vzz_1e21_V_per_m2": 17.9, "asymmetry": 0.14, "Vzz_axis": "towards a neighbouring Te", "isotope": "33S", "quadrupole_coupling_size_MHz": 30.0, "highest_NQR_line_MHz": 15.1}}}, "structure": {"cell": {"a": 11.324, "b": 8.804, "c": 6.571}, "sites": [["Ag", "8b", 0.1424, 0.1488, 0], ["Te", "4a", 0, 0.2918, 0.4685], ["Se", "8b", 0.1824, 0.1361, 0.3963], ["S", "4a", 0, 0.3232, 0.8306]], "relaxed_in": "r²SCAN+rVV10", "starting_structure": "a calculated one from the Alexandria database"}, "ground_state": {"method": "r²SCAN+rVV10", "program": "dft", "energy_above_hull_meV_per_atom": 63, "magnetic_order": "none"}, "notes_on_the_results": {"notes": ["Among the atoms of S, Vzz lies along 2 different directions.", "By Löwdin's projections, S's p orbital along the axis of Vzz holds 1.23 electrons, and the two across it 1.75 each on average. These counts move charge from anions to cations, so they compare only between sites with like neighbours, and to about 0.03 electron. In our tests such counts followed large changes of a gradient, but not always those of about 10%.", "The remaining notes are on the crystal's structure and ground state.", "Another structure of this formula, one from OQMD in space group Cc, lies 60 meV per atom below the crystal."]}, "run_times": {"this_property": ["r²SCAN+rVV10 single point with electric field gradients (12 atoms, 144 k-points): 41 s on 4 vCPUs (AMD EPYC).", "r²SCAN+rVV10 single point (12 atoms, 144 k-points): 62 s on 4 vCPUs (AMD EPYC).", "Together these used 6.9 vCPU-minutes."]}}